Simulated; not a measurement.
{"material": "R-3c Ti₂O₃(11-20) on I4₁md NbAs(001)", "family": "joints between two conductors", "design": {"substrate": "NbAs", "film": "Ti2O3", "fit": 1}, "method": "One abrupt interface between two stoichiometric slabs in vacuum, at 0 K, with the film strained to the substrate. Indices are on the axes of each space group's standard setting. Each crystal was relaxed beforehand in r²SCAN+rVV10 in VASP. The learned potential PET-MAD ranked its faces and endings, and with D3 chose the arrangement, and but for magnetic metals and some other magnets set the film's thinning and inner displacements and each slab's far face, which DFT holds as they are. On earlier builds of our DFT code (PAW, 480 eV, dipole correction), r²SCAN+rVV10 first relaxed up to 6 Å on each side of the interface, and the same atoms of each slab alone, for up to three pairs of endings. The reported pair is the one that then had the highest work of separation less the cost of its two cuts, which is the potential's less what the bare slabs gain in DFT. The (001) of NbAs is cut with its metal outermost. Wherever its bare slab's outer plane isn't yet wholly of As, the method starts that slab again with its outer bilayer slid and turned over, so that each Nb lies over an atom of As in the next bilayer, and each As over one of Nb. The film is then joined to the substrate again. PET-MAD, with D3, tries 48 placings of the two relaxed slabs as rigid bodies, and r²SCAN+rVV10 relaxes the best. That cell ends 0.40 J/m² above the first, so the first is reported. In the reported joined cell, NbAs's outer plane is still wholly of Nb. The other bare slab is the search's own, and may not be its lowest.", "check_against_measurements": {"summary": "The works were compared with published values for 30 pairs. The 6 pairs of solid elements, whose values rest on estimated surface energies, were 0.27 J/m² off (root mean square), but the 24 of a metal on a carbide, nitride or boride, mostly measured as liquid drops and then raised by 28% (the median by which the solid metals' calculated surface energies exceed their liquids' measured surface tensions), were 1.3 J/m² too high on average, and their differences hardly beat predicting none (1.15 against 1.26 J/m²). The work functions of 41 faces, nearly all of elements, were 0.31 eV off, and 0.11 eV too low on average. Works between other compounds, and the distance, are unchecked. About a fifth of the library was added after this comparison: most of its magnets, ordered alloys and semimetals, every crystal of over 24 atoms, and those with Pr, Nd or a noble gas.", "properties": {"work of separation": {"bar": "missed, with an error in a change of 1.18 J/m², against a bar of 0.45 and 1.44 for predicting no change", "least_change_taken_as_resolved": "1.45 J/m²"}, "contact potential": {"bar": "missed, with an error in a change of 0.41 eV, against a bar of 0.30 and 0.82 for predicting no change", "least_change_taken_as_resolved": "0.45 eV"}}}, "warnings": ["Nothing tests how far the two crystals would react in time, or whether this interface could be grown. Other faces, endings or oxygen contents can give very different values."], "caution": "Some of these results are doubtful; see the notes after them.", "substrate": {"formula": "NbAs", "space_group": "I4_1md", "lattice_lengths_A": [3.454, 3.454, 11.718], "face": "(001)", "cells_in_the_ending": 1, "outer_planes_before_relaxing": "Nb, As at 1.0 Å, Nb at 2.9 Å", "on_the_relaxed_bare_face": "each element's outermost atom lies at a depth of 0.0 Å for As and 1.0 Å for Nb", "bare_work_function_eV": 4.46}, "film": {"formula": "Ti2O3", "space_group": "R-3c", "lattice_lengths_A": [5.09, 5.09, 13.769], "face": "(11-20)", "cells_in_the_ending": 1, "outer_planes_before_relaxing": "O₃, Ti₄ at 0.9 Å, O₃ at 1.8 Å, O₃ at 2.6 Å", "on_the_relaxed_bare_face": "each element's outermost atom lies at a depth of 0.0 Å for O and 0.8 Å for Ti", "note": "The lattice lengths are the unstrained crystal's, and the bare levels the strained film's.", "bare_work_function_eV": 3.71}, "fit": "2 cells of Ti₂O₃(11-20) on 7 of NbAs(001), with [2-201] along [2-10], in 83.5 Å² and 156 atoms; the film is strained by +4.6% and −1.4% in the plane and −1.4% along its normal", "values": {"work_of_separation_J_per_m2": 1.06, "shortest_distance_across_A": 2.14, "contact_potential_eV": -0.75}, "standard_errors": {}, "definitions": {"work_of_separation_J_per_m2": "The energy to part the interface into two relaxed slabs, with the film still strained.", "shortest_distance_across_A": "The shortest distance between an atom of the substrate and one of the film.", "contact_potential_eV": "The film's work function less the substrate's, on the bare faces that join."}, "search": ["the learned potential PET-MAD, with D3's dispersion, relaxed 32 placings, and has a work of separation of 3.15 J/m² for this one, against its own bare slabs", "NbAs ends, before relaxing and in one cell of its face, in Nb, As at 1.0 Å, Nb at 2.9 Å", "Ti₂O₃ ends, before relaxing and in one cell of its face, in O₃, Ti₄ at 0.9 Å, O₃ at 1.8 Å, O₃ at 2.6 Å"], "other_endings": [], "bonding": "shortest distance across 2.14 Å (O–Nb, the film's atom first); contacts within 1.17 times their covalent radii and 0.7 Å of both atoms' shortest: O–Nb 12.0 per nm² at 2.14–2.40 Å, Ti–Nb 9.6 per nm² at 2.65–3.00 Å, Ti–As 1.2 per nm² at 3.21 Å", "structure": {"cell_A": [[3.454, 6.907, 0.0], [-10.361, 3.454, 0.0], [0.0, 0.0, 36.0]], "symbols": "As Nb As Nb As Nb As Nb As Nb As Nb As Nb As Nb As Nb As Nb As Nb As Nb As Nb As Nb As Nb As Nb As Nb As Nb As Nb As Nb As Nb As Nb As Nb As Nb As Nb As Nb As Nb As Nb O O O Ti Ti Ti Ti O O O O O O Ti Ti Ti Ti O O O O O O Ti Ti Ti Ti O O O O O O Ti Ti Ti Ti O O O O O O Ti Ti Ti Ti O O O O O O Ti Ti Ti Ti O O O O O O Ti Ti Ti Ti O O O O O O Ti Ti Ti Ti O O O O O O Ti Ti Ti Ti O O O O O O Ti Ti Ti Ti O O O", "substrate_atoms": 56, "positions_from_the_learned_potential_A": [[-5.18, 5.17, 6.51], [-6.91, 3.45, 7.43], [-6.91, 5.17, 9.43], [-5.18, 3.45, 10.4], [-6.91, 3.47, 12.35], [-5.19, 5.21, 13.3], [-5.18, 7.0, 15.29], [-3.54, 5.16, 16.19], [-5.18, 8.63, 6.51], [-6.91, 6.9, 7.43], [-6.91, 8.63, 9.43], [-5.18, 6.9, 10.4], [-6.92, 6.92, 12.36], [-5.18, 8.65, 13.32], [-8.59, 3.44, 15.27], [-3.36, 8.66, 16.22], [-1.73, 5.17, 6.51], [-3.45, 3.45, 7.43], [-3.45, 5.17, 9.43], [-1.73, 3.45, 10.4], [-3.46, 3.45, 12.35], [-1.73, 5.17, 13.31], [-1.74, 6.85, 15.27], [-0.08, 5.09, 16.26], [-1.73, 8.63, 6.51], [-3.45, 6.9, 7.43], [-3.45, 8.63, 9.43], [-1.73, 6.9, 10.4], [-3.46, 6.9, 12.35], [-1.72, 8.61, 13.29], [-5.15, 3.44, 15.15], [-3.46, 1.79, 16.17], [-8.64, 5.17, 6.51], [-6.91, 10.35, 7.43], [0.0, 1.72, 9.43], [-8.63, 3.45, 10.4], [-6.91, 10.36, 12.36], [-8.63, 5.2, 13.33], [-8.56, 6.92, 15.34], [-6.83, 5.13, 16.11], [1.72, 5.17, 6.51], [0.0, 3.45, 7.43], [0.0, 5.17, 9.43], [-8.63, 6.9, 10.4], [0.0, 3.45, 12.37], [1.73, 5.18, 13.36], [1.68, 6.9, 15.32], [-6.89, 8.71, 16.36], [-1.73, 1.72, 6.51], [0.0, 6.9, 7.43], [-3.45, 1.72, 9.43], [1.73, 6.9, 10.4], [0.01, 6.88, 12.36], [-1.72, 1.71, 13.32], [-1.77, 3.43, 15.24], [0.04, 1.74, 16.2], [-8.23, 7.28, 29.49], [-2.46, 2.6, 29.3], [1.54, 6.78, 29.29], [1.04, 5.05, 28.65], [0.07, 7.84, 28.49], [-1.96, 4.33, 28.65], [-0.99, 1.54, 28.48], [-0.22, 3.37, 27.98], [-0.7, 6.02, 27.98], [-9.96, 3.83, 27.71], [-2.19, 1.24, 26.99], [1.84, 5.19, 26.91], [-2.76, 4.2, 26.91], [-3.55, 2.45, 26.05], [0.81, 3.49, 26.18], [2.63, 6.94, 26.05], [-1.73, 5.89, 26.19], [-0.98, 7.57, 25.37], [0.05, 1.81, 25.37], [-0.46, 4.69, 25.2], [-8.23, 7.28, 24.6], [-2.49, 2.6, 24.39], [1.56, 6.79, 24.39], [0.84, 5.04, 23.61], [-0.04, 7.8, 23.65], [-1.76, 4.35, 23.6], [-0.89, 1.59, 23.64], [-0.16, 3.33, 22.92], [-0.76, 6.06, 22.88], [-9.95, 3.83, 22.68], [-2.19, 1.25, 22.06], [1.87, 5.14, 21.91], [-2.78, 4.18, 21.9], [-3.48, 2.47, 21.12], [0.81, 3.41, 21.22], [2.58, 6.92, 21.1], [-1.74, 5.85, 21.16], [-1.08, 7.67, 20.45], [0.07, 1.73, 20.35], [-0.42, 4.66, 20.34], [-8.3, 7.18, 19.65], [-2.59, 2.61, 19.4], [1.44, 6.79, 19.45], [0.84, 5.01, 18.85], [-0.21, 7.66, 18.63], [-2.09, 4.35, 18.34], [-1.01, 1.57, 18.64], [-0.27, 3.4, 17.84], [-0.8, 5.9, 18.13], [-5.07, 1.83, 17.71], [-3.05, 5.56, 29.49], [-7.64, 4.32, 29.3], [-3.64, 8.51, 29.29], [-4.14, 6.78, 28.65], [-5.11, 9.57, 28.49], [-7.14, 6.06, 28.65], [-6.17, 3.27, 28.48], [-5.4, 5.09, 27.98], [-5.88, 7.74, 27.98], [-4.78, 2.1, 27.71], [-7.37, 2.97, 26.99], [-3.34, 6.92, 26.91], [-7.95, 5.92, 26.91], [-8.73, 4.18, 26.05], [-4.37, 5.21, 26.18], [-2.55, 8.66, 26.05], [-6.92, 7.62, 26.19], [-6.16, 9.3, 25.37], [-5.13, 3.54, 25.37], [-5.64, 6.42, 25.2], [-3.05, 5.56, 24.6], [-7.67, 4.33, 24.39], [-3.62, 8.51, 24.39], [-4.34, 6.77, 23.61], [-5.22, 9.52, 23.65], [-6.95, 6.07, 23.6], [-6.07, 3.32, 23.64], [-5.33, 5.06, 22.87], [-5.95, 7.77, 22.83], [-4.79, 2.11, 22.69], [-7.37, 2.97, 22.08], [-3.36, 6.9, 21.89], [-7.9, 5.9, 21.91], [-8.66, 4.17, 21.06], [-4.4, 5.19, 21.12], [-2.7, 8.65, 21.09], [-6.87, 7.69, 21.08], [-6.15, 9.41, 20.37], [-5.11, 3.44, 20.37], [-5.63, 6.38, 20.14], [-3.08, 5.56, 19.59], [-7.6, 4.3, 19.4], [-3.69, 8.55, 19.49], [-4.28, 6.82, 18.51], [-5.15, 9.61, 18.42], [-7.01, 6.13, 18.57], [-5.98, 3.36, 18.53], [-5.34, 5.14, 17.76], [-6.09, 7.85, 18.16], [0.1, 0.2, 17.75]], "relaxed_positions_A": [[-5.18, 5.17, 6.51], [-6.91, 3.45, 7.43], [-6.91, 5.17, 9.43], [-5.18, 3.45, 10.4], [-6.91, 3.46, 12.36], [-5.18, 5.2, 13.3], [-5.18, 6.99, 15.3], [-3.53, 5.18, 16.24], [-5.18, 8.63, 6.51], [-6.91, 6.9, 7.43], [-6.91, 8.63, 9.43], [-5.18, 6.9, 10.4], [-6.92, 6.92, 12.37], [-5.18, 8.64, 13.33], [-8.57, 3.44, 15.32], [-3.36, 8.62, 16.25], [-1.73, 5.17, 6.51], [-3.45, 3.45, 7.43], [-3.45, 5.17, 9.43], [-1.73, 3.45, 10.4], [-3.45, 3.44, 12.35], [-1.73, 5.17, 13.31], [-1.74, 6.84, 15.28], [-0.08, 5.08, 16.28], [-1.73, 8.63, 6.51], [-3.45, 6.9, 7.43], [-3.45, 8.63, 9.43], [-1.73, 6.9, 10.4], [-3.46, 6.91, 12.35], [-1.72, 8.6, 13.29], [-5.15, 3.43, 15.18], [-3.47, 1.8, 16.22], [-8.64, 5.17, 6.51], [-6.91, 10.35, 7.43], [0.0, 1.72, 9.43], [-8.63, 3.45, 10.4], [-6.91, 10.36, 12.38], [-8.63, 5.19, 13.35], [-8.53, 6.9, 15.39], [-6.79, 5.11, 16.17], [1.72, 5.17, 6.51], [0.0, 3.45, 7.43], [0.0, 5.17, 9.43], [-8.63, 6.9, 10.4], [0.01, 3.44, 12.38], [1.73, 5.17, 13.39], [1.67, 6.9, 15.36], [-6.88, 8.7, 16.38], [-1.73, 1.72, 6.51], [0.0, 6.9, 7.43], [-3.45, 1.72, 9.43], [1.73, 6.9, 10.4], [0.01, 6.88, 12.36], [-1.73, 1.71, 13.34], [-1.78, 3.44, 15.27], [0.04, 1.74, 16.23], [-8.24, 7.27, 29.53], [-2.47, 2.59, 29.34], [1.53, 6.77, 29.33], [1.03, 5.04, 28.69], [0.06, 7.83, 28.53], [-1.97, 4.32, 28.69], [-1.0, 1.53, 28.52], [-0.23, 3.36, 28.02], [-0.71, 6.01, 28.02], [-9.97, 3.82, 27.75], [-2.2, 1.23, 27.03], [1.83, 5.18, 26.95], [-2.77, 4.19, 26.96], [-3.56, 2.44, 26.09], [0.8, 3.48, 26.22], [2.62, 6.93, 26.09], [-1.74, 5.89, 26.23], [-0.99, 7.56, 25.41], [0.04, 1.8, 25.41], [-0.47, 4.68, 25.24], [-8.24, 7.27, 24.64], [-2.5, 2.59, 24.43], [1.55, 6.78, 24.43], [0.83, 5.03, 23.65], [-0.05, 7.79, 23.69], [-1.78, 4.34, 23.65], [-0.9, 1.58, 23.69], [-0.18, 3.33, 22.95], [-0.78, 6.04, 22.92], [-9.96, 3.82, 22.73], [-2.2, 1.23, 22.09], [1.84, 5.13, 21.94], [-2.78, 4.19, 21.93], [-3.48, 2.42, 21.15], [0.79, 3.44, 21.24], [2.57, 6.94, 21.13], [-1.75, 5.87, 21.19], [-1.07, 7.64, 20.49], [0.11, 1.72, 20.42], [-0.48, 4.64, 20.34], [-8.29, 7.17, 19.7], [-2.57, 2.59, 19.42], [1.46, 6.77, 19.43], [0.88, 4.98, 18.86], [-0.18, 7.66, 18.67], [-2.04, 4.36, 18.42], [-0.99, 1.55, 18.71], [-0.24, 3.41, 17.92], [-0.75, 5.9, 18.14], [-5.05, 1.85, 17.74], [-3.06, 5.55, 29.53], [-7.65, 4.32, 29.34], [-3.65, 8.5, 29.33], [-4.15, 6.77, 28.69], [-5.12, 9.56, 28.53], [-7.15, 6.05, 28.69], [-6.18, 3.26, 28.52], [-5.41, 5.08, 28.02], [-5.9, 7.73, 28.02], [-4.79, 2.09, 27.75], [-7.38, 2.96, 27.03], [-3.35, 6.91, 26.95], [-7.96, 5.92, 26.96], [-8.74, 4.17, 26.09], [-4.38, 5.2, 26.22], [-2.56, 8.65, 26.09], [-6.93, 7.61, 26.23], [-6.17, 9.29, 25.41], [-5.14, 3.53, 25.41], [-5.65, 6.41, 25.24], [-3.06, 5.55, 24.64], [-7.68, 4.32, 24.43], [-3.63, 8.5, 24.43], [-4.35, 6.76, 23.65], [-5.23, 9.52, 23.69], [-6.96, 6.06, 23.65], [-6.08, 3.31, 23.69], [-5.35, 5.05, 22.91], [-5.96, 7.76, 22.89], [-4.79, 2.1, 22.75], [-7.37, 2.97, 22.11], [-3.37, 6.88, 21.93], [-7.93, 5.9, 21.96], [-8.64, 4.14, 21.11], [-4.4, 5.18, 21.15], [-2.69, 8.66, 21.14], [-6.88, 7.67, 21.13], [-6.16, 9.39, 20.44], [-5.09, 3.44, 20.44], [-5.63, 6.38, 20.22], [-3.08, 5.55, 19.62], [-7.61, 4.32, 19.44], [-3.66, 8.57, 19.51], [-4.3, 6.86, 18.6], [-5.11, 9.59, 18.44], [-7.03, 6.15, 18.59], [-5.98, 3.35, 18.58], [-5.32, 5.16, 17.84], [-6.1, 7.87, 18.21], [0.13, 0.22, 17.81]], "largest_force_eV_per_A": 0.046}, "notes_on_the_results": {"warnings": ["Alone, the slab of NbAs has rearranged, moving an atom of Nb by 2.1 Å. Its bare levels are that slab's, and the work is measured against it.", "The new slab is one more start, and not a search of the face's reconstructions, and the second joined cell is one more placing. A lower joined cell would have a higher work, and could have another line-up and dipole. The comparison with measurements had each search's own bare slabs and joined cell, so it doesn't test a work that is found this way."]}, "run_times": ["structure search with the learned potential PET-MAD and D3 (156 atoms): 356 s on 16 vCPUs (AMD EPYC).", "r²SCAN+rVV10 relaxation of a slab in our DFT code, 3 runs (56 to 156 atoms): 131 to 279 s each on 16 vCPUs (AMD EPYC, Intel Xeon).", "r²SCAN+rVV10 single point of a slab in our DFT code, 3 runs (56 to 156 atoms): 44 to 220 s each on 16 vCPUs (AMD EPYC).", "r²SCAN+rVV10 single point of a slab in our DFT code, 2 runs (156 atoms): 146 to 160 s each on 32 vCPUs (AMD EPYC).", "r²SCAN+rVV10 single point of a slab in our DFT code, 2 runs (56 atoms): 87 to 168 s each on 8 vCPUs (AMD EPYC, Intel Xeon).", "r²SCAN+rVV10 single point of a slab in our DFT code (100 atoms): 74 s on 16 vCPUs (AMD EPYC).", "r²SCAN+rVV10 relaxation of a slab in our DFT code (56 atoms): 134 s on 8 vCPUs (Intel Xeon).", "search of a film's placings with the learned potential PET-MAD and D3 (156 atoms): 60 s on 16 vCPUs (Intel Xeon).", "r²SCAN+rVV10 relaxation of a slab in our DFT code (156 atoms): 467 s on 16 vCPUs (AMD EPYC)."]}